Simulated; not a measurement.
{"formula": "DyCo2In", "space_group": "Pmma", "property": "magnetic moments under pressure", "method": {"name": "r²SCAN, from cells of slightly less and more volume with the shape and atoms relaxed, at 0 K", "program": "our DFT code", "known_error": "In our tests of r²SCAN on three strongly magnetic metals, the net moment's fall with pressure was within 12% of the measured one in two of them, but three times too small in YFe₂, and in 29 crystals whose d ln m/d ln V was 1 or more, another meta-GGA found no magnetic order in half, and typically differed by a factor of two in the rest; none of those tests used our PAW files with 4f in the core."}, "notes": ["The remaining notes are on the crystal's structure and ground state.", "Dy is calculated as trivalent, with its 4f electrons held in the core, so their moment and levels are left out. Its PAW file is pslibrary's, regenerated with an added f projector that was set by agreement with VASP.", "r²SCAN puts the magnetic metals Cr, Fe and Co too low in energy beside many of their compounds, so one that has been made can seem unstable, most of all where that element is among its competing phases.", "r²SCAN can give a metal moments that are too large, or that the real one lacks, and can choose the wrong order."], "caution": "Some of these results are doubtful; see the notes after them.", "structure": {"cell": {"a": 4.97, "b": 3.989, "c": 7.26}, "sites": [["Dy", "2e", 0.25, 0, 0.2893], ["Co", "2b", 0, 0.5, 0], ["Co", "2e", 0.25, 0, 0.917], ["In", "2f", 0.25, 0.5, 0.6476]], "relaxed_in": "r²SCAN", "starting_structure": "a calculated one from the Materials Project"}, "values": {"log_moment_slope_with_log_volume": 0.54, "hydrostatic_bulk_modulus_GPa": 97.7}, "ground_state": {"method": "r²SCAN", "program": "our DFT code", "energy_above_hull_meV_per_atom": 9, "magnetic_order_without_4f_moments": "antiferromagnetic", "kind_of_order_is_decided_in_this_method": false}, "notes_on_the_results": {"notes": ["With 2% less and more volume (steps of 0.02 in ln V), and the shape and atoms relaxed, in the same magnetic order, the pressure changes by +2.04 and −1.87 GPa, which is a bulk modulus of 97.7 GPa. Each 1% of volume changes a by 0.35%, b by 0.23% and c by 0.42%.", "The integral of the spin density's size, which is 1.05 μB per atom, changes by −1.09% when squeezed and by +1.05% when stretched, so d ln m/d ln V is 0.54.", "Its elastic constants didn't settle whether the structure is mechanically stable, and these results are for it with its symmetry kept.", "The remaining notes are on the crystal's structure and ground state.", "The magnetic order is undecided, since the lowest states are too close to rank with confidence."]}, "run_times": {"this_property": ["Our DFT code, r²SCAN relaxation in a fixed cell, 6 runs (16 atoms, 330 k-points, spin-polarised): from 42 s (2 steps) to 76 s (4 steps) on 16 vCPUs (AMD EPYC), summing to 5.7 min."]}}